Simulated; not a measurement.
{"formula": "Pd4AuSb", "space_group": "C2/m", "property": "Mössbauer parameters", "of": {"nucleus": "197Au"}, "method": {"name": "r²SCAN", "program": "dft", "known_error": "Those of linear gold(I) were 11 to 38% too small, and those of square-planar gold(III) up to 1.9 mm/s off, most of all where the measured one is near zero."}, "notes": ["Spin–orbit coupling is left out, which can move the gradients at and beside Au and Sb. In our tests it moved some heavy elements' by next to nothing, and Bi's in Bi₂Se₃ by over half."], "structure": {"cell": {"a": 4.875, "b": 8.569, "c": 4.842, "beta": 105.47}, "sites": [["Pd", "4g", 0, 0.3353, 0], ["Pd", "4h", 0, 0.1652, 0.5], ["Au", "2a", 0, 0, 0], ["Sb", "2d", 0, 0.5, 0.5]], "relaxed_in": "r²SCAN", "starting_structure": "a calculated one from the Alexandria database"}, "values": {"sites": {"Au": {"isomer_shift_mm_per_s": null, "quadrupole_splitting_mm_per_s": 1.45, "Vzz_1e21_V_per_m2": 13.7, "asymmetry": 0.02, "Vzz_axis": "towards a neighbouring Sb"}}}, "ground_state": {"method": "r²SCAN", "program": "dft", "energy_above_hull_meV_per_atom": 50, "magnetic_order": "none"}, "notes_on_the_results": {"notes": ["The parameters are for atoms at rest. Velocities are for the γ ray of 77.3 keV. The splitting has the sign of eQVzz, for the ground level's tabulated quadrupole moment Q of +547 mb (Stone, IAEA, INDC(NDS)-0833, 2021).", "At Au the isomer shift comes out as +0.77 mm/s.", "By Löwdin's projections in the DFT code, Au's d orbitals hold 9.72 electrons, and dxy + dx²−y² − (dxz + dyz)/2 − dz² is +0.05, with z along the axis of Vzz. These counts move charge from anions to cations, so they compare only between sites with like neighbours, and to about 0.03 electron. A positive imbalance makes Vzz more positive, but uneven p orbitals, which aren't counted, often outweigh it.", "The isomer shift is against a source in Pt, from the density at the nucleus by a straight line that is fitted to the measured shifts of 12 sites. It misses those by nearly a fifth of their range, so the shift isn't given as a value."]}, "run_times": {"this_property": ["r²SCAN single point with electric field gradients (6 atoms, 4,500 k-points): 70 s on 16 vCPUs (Intel Xeon).", "r²SCAN single point with electric field gradients on a coarser k-mesh as a check (6 atoms, 13×13×13 k-mesh): 58 s on 4 vCPUs (Intel Xeon).", "r²SCAN single point (6 atoms, 10×10×10 k-mesh): 47 s on 4 vCPUs (AMD EPYC).", "Together these used 26 vCPU-minutes."]}}